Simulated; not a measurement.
{"material": "amorphous Ge₃₁Sb₇Se₆₂", "nominal_atomic_percent": {"Ge": 31.0, "Sb": 7.0, "Se": 62.0}, "how_its_cells_were_made": "A learned potential (a NEP) cooled 6 melts of about 100 atoms (starting temperature 1200 K) at 0.7 K/ps, under 0.3 GPa, and another, PET-MAD, annealed them. VASP, in r²SCAN+rVV10 without spin, then relaxed each glass's atoms and volume at 0 K. The melts were cooled under a load, which was chosen to bring six trial glasses near their measured densities. So fast a quench leaves more disorder than a real glass has, and the composition may really crystallise or unmix.", "cell": "Number 6 of 6. One cell's values scatter about the glass's.", "atoms_in_the_cell": {"Ge": 31, "Sb": 8, "Se": 63}, "structure": {"method": "A learned potential's quench, last relaxed in r²SCAN+rVV10 by our DFT code.", "cubic_cell_side_angstrom": 14.638, "positions_angstrom": {"Ge": [[13.71, 12.53, 8.12], [0.37, 1.17, 6.65], [2.73, 13.63, 8.05], [10.05, 0.85, 7.02], [7.88, 7.96, 12.96], [4.9, 10.84, 5.62], [8.19, 3.3, 6.07], [10.21, 11.4, 8.13], [5.76, 0.39, 13.71], [2.33, 4.89, 12.2], [2.83, 7.62, 6.21], [8.71, 1.48, 12.78], [4.14, 6.05, 3.16], [10.39, 9.94, 0.46], [0.57, 6.95, 8.34], [5.38, 13.29, 2.22], [1.1, 1.53, 13.33], [6.0, 12.53, 8.92], [12.31, 5.05, 8.76], [9.89, 6.48, 0.83], [6.96, 9.05, 7.41], [12.65, 1.98, 13.01], [9.04, 12.47, 11.5], [7.91, 9.41, 9.66], [10.46, 4.02, 11.04], [12.34, 8.92, 1.62], [7.72, 5.63, 3.41], [11.82, 13.12, 1.12], [1.48, 5.45, 1.55], [9.54, 6.65, 7.75], [3.21, 14.16, 4.22]], "Sb": [[1.2, 4.25, 4.9], [12.21, 0.23, 3.94], [1.84, 8.6, 13.78], [0.86, 10.07, 10.25], [0.77, 12.38, 0.22], [8.24, 0.45, 3.99], [9.23, 9.36, 4.02], [4.24, 8.16, 12.09]], "Se": [[10.14, 13.66, 5.13], [7.06, 12.74, 3.81], [2.1, 1.27, 8.23], [2.26, 14.19, 13.66], [12.16, 11.31, 6.77], [8.48, 10.86, 6.54], [14.5, 9.62, 1.57], [11.73, 8.79, 3.96], [8.01, 4.65, 7.95], [0.55, 6.75, 5.86], [8.26, 7.17, 5.16], [13.17, 12.64, 3.02], [3.33, 4.03, 2.17], [6.64, 3.74, 4.31], [7.67, 1.73, 0.2], [3.04, 2.82, 13.29], [2.13, 11.1, 13.04], [4.5, 5.75, 12.93], [10.97, 0.66, 1.71], [4.37, 13.49, 6.24], [3.31, 12.19, 2.89], [13.85, 3.17, 6.19], [13.09, 0.14, 7.58], [9.76, 4.85, 2.5], [6.0, 12.73, 0.07], [9.89, 9.3, 12.86], [10.3, 2.78, 5.22], [9.77, 13.43, 9.2], [13.99, 1.83, 0.32], [2.88, 7.4, 8.61], [11.71, 5.93, 6.69], [0.65, 5.63, 14.04], [1.17, 12.09, 7.08], [6.87, 11.21, 10.95], [4.44, 6.01, 5.55], [7.46, 7.33, 10.72], [8.7, 8.54, 1.48], [8.45, 5.78, 13.75], [2.37, 7.48, 2.52], [10.79, 6.25, 10.23], [13.72, 12.06, 10.42], [12.18, 6.84, 0.43], [11.64, 4.11, 13.1], [7.34, 14.47, 11.68], [7.44, 1.03, 6.56], [14.57, 5.02, 9.49], [5.96, 9.04, 13.85], [3.79, 13.15, 10.05], [0.06, 8.28, 11.9], [6.12, 6.64, 1.98], [13.88, 8.85, 8.5], [4.94, 10.37, 8.11], [10.29, 9.72, 9.75], [14.34, 1.68, 11.39], [12.98, 12.64, 13.76], [10.86, 0.41, 12.65], [9.67, 12.1, 1.04], [8.27, 3.23, 11.21], [14.3, 4.68, 2.91], [1.14, 0.69, 4.4], [11.6, 2.84, 9.33], [2.75, 9.67, 5.1], [4.65, 0.86, 2.86]]}}, "density": {"method": "The volume that VASP's r²SCAN+rVV10 gave after the learned potential's quench.", "known_error": "It was about 4% under the measured density in 32 chalcogenide glasses and films.", "g_per_cm3": 4.34}, "thermal_conductivity": {"method": "Calculated by the harmonic theory of Allen and Feldman, in r²SCAN+rVV10 without spin, by our plane-wave PAW DFT code. That relaxed the cell's atoms again at its volume, to 0.003 eV/Å, and found its force constants by perturbation theory, at 300 eV and Γ. They were interpolated to 4×4×4 wavevectors, with the long-ranged forces of the Born charges. A mode's diffusivity sums its couplings to the others by the heat flux, and we gave that sum's delta function a Gaussian's standard deviation of 0.39 meV, which is four spacings of the lower half of the modes. The modes have Bose–Einstein statistics, and the structure is frozen at every temperature. Anharmonicity, the long free paths of sound waves, any electrons' heat and a film's interfaces are left out.", "known_error": "It usually reads low, and it failed its check on changes. For about 35 chalcogenide glasses and films at room temperature, it gave a median of about 0.75 of the measured value, and 0.6 to 1.15 for eight in ten. Most bulk selenides read about 0.7, as did Ge₂Sb₂Te₅, the best-measured film, while one laboratory's films and two Te-rich glasses mostly read high. It followed the changes among bulk Ge–Ga–Se glasses, but among like tellurides it did worse than assuming none. Other temperatures are unchecked, and many such glasses soften or crystallise below 600 K.", "at_300_k_w_per_m_k": 0.142, "along_x_y_and_z_at_300_k_w_per_m_k": [0.138, 0.151, 0.136], "by_temperature_w_per_m_k": {"100 K": 0.126, "150 K": 0.135, "200 K": 0.139, "250 K": 0.14, "300 K": 0.142, "400 K": 0.143, "500 K": 0.143, "600 K": 0.144}}, "dielectric_response": {"method": "Perturbation theory in r²SCAN+rVV10 by our DFT code, on one shifted k-point, with the ions' part from the harmonic modes at Γ. One soft mode can dominate that part in a cell.", "known_error": "These weren't checked against measurements, and defect levels in a quenched cell's gap can inflate them. In 99 chalcogenide cells the electronic constant was a median 6% above that of a method in VASP, and the static one 9%. In this cell, the program warned that the k-points may be too few for this response.", "electronic_dielectric_constant": 7.43, "static_dielectric_constant": 11.4, "mean_born_charges_e": {"Ge": 2.33, "Sb": 2.41, "Se": -1.45}}, "run_times": ["r²SCAN+rVV10 relaxation, perturbation theory with a field and Allen–Feldman sums in our DFT code (102 atoms): 1,183 s on 16 vCPUs (AMD EPYC)."]}